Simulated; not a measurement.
{"formula": "Ca2ZnIn", "space_group": "P4/mmm", "property": "optical response and colour of a metal", "method": {"name": "r²SCAN", "program": "dft", "known_error": "In our tests on 21 metals, its reflectance near 633 nm missed the measured one by 4 percentage points in the median, but by 19 to 28 in copper, TiN and AuAl₂, and in an earlier test by 38 in VN."}, "notes": ["The spectrum is that of independent particles, without local fields or spin–orbit coupling. The free electrons' damping isn't calculated, but taken as 0.1 eV. The transitions between bands are smeared by 0.1 eV, and their lifetimes, which would smooth peaks and dips, are left out.", "A reflectance is a flat surface's at normal incidence, and the colour is that of its mirror reflection in daylight. They and ε are means over polarisations. The film is free-standing and has that mean ε, and the sunlight is AM1.5G. The sphere is far smaller than the wavelength, and a value for a range is a mean over photon energy. The dip is the lowest clear local minimum from 390 to 750 nm, and its place is only rough.", "The lowest plasmon is taken as the first energy at which ε₁ rises through zero with an ε₂ under 2, or under 5 if that zero is sharp. The strongest peak of energy loss can lie far higher. Over 8 eV ε₁ often grazes zero, so the plasmon can be many eV wide, and another zero could have counted. Its energy hasn't been tested against measurement."], "structure": {"cell": {"a": 5.365, "c": 3.692}, "sites": [["Ca", "2e", 0, 0.5, 0.5], ["Zn", "1a", 0, 0, 0], ["In", "1c", 0.5, 0.5, 0]], "relaxed_in": "r²SCAN", "starting_structure": "a calculated one from the Alexandria database"}, "values": {"unscreened_plasma_energy_of_free_electrons_eV": 4.51, "least_unscreened_plasma_energy_over_polarisations_eV": 3.65, "polarisation_of_plasmon_and_onset": "along c", "lowest_plasmon_eV": 11.46, "interband_onset_eV": null, "reflectance_percent": {"450 nm": 57, "550 nm": 53, "633 nm": 60, "650 nm": 61}, "permittivity_at_633_nm": {"ε1": -6.9, "ε2": 11}, "dip_in_reflectance": {"wavelength_nm": 550, "reflectance_percent": 52}, "interband_ε2": {"0.5 eV": 160, "0.75 eV": 44, "1 eV": 15, "1.25 eV": 9.6, "1.5 eV": 12, "2 eV": 11, "3 eV": 7.2, "5 eV": 4.2}, "plasmonic_quality_−ε1/ε2_at_633_nm": 0.61, "colour_CIELAB": {"L*": 79, "a*": 4, "b*": -2, "C*": 4}, "sunlight_absorbed_by_an_opaque_piece_percent": 32, "daylight_through_a_10_nm_film_percent": 36, "width_of_hyperbolic_range_eV": 0.0, "absorption_of_a_small_sphere_in_water_um2_per_um3": {"400 to 700 nm": 26, "700 to 1350 nm": 6.7}, "mean_interband_ε2_from_800_to_2500_nm": 37}, "ground_state": {"method": "r²SCAN", "program": "dft", "energy_above_hull_meV_per_atom": 33, "magnetic_order": "none"}, "notes_on_the_results": {"notes": ["The free electrons' plasma energy is 4.51 eV (3.7 across c and 5.9 along c). The plasmon is given for light polarised along c, where the crystal conducts best. With the transitions between bands, the lowest plasmon lies at 11.46 eV, where that polarisation's ε₁ rises through zero and ε₂, with the free electrons' part, is 0.20.", "Up to 8 eV, the mean ε₂ of the transitions between bands has local peaks of 159 at 0.5 eV, 13 at 1.7 eV and 2.8 at 7.4 eV. For light polarised along c, the ε₂ of the transitions between bands is already over 1 at 0.3 eV, the lowest energy that is looked at, so no onset is given. A clear window, in which it stays under 1 just above the plasmon, is looked for only where the plasmon lies under 5 eV.", "The absorption of a small sphere of it in water has no strong, clear peak between 0.5 and 5 eV, but rises to 128 μm² per μm³ by 5 eV. The sphere's plasmon needs ε₁ near −3.5 and a small ε₂.", "From 0.3 eV, the lowest energy that is looked at, to 0.50 eV, ε₁ is negative for one polarisation and positive for another. But to count as hyperbolic it has to be larger in size than ε₂ in both, and no such range is 0.05 eV wide. Within that stretch it comes nearest at 0.40 eV, where ε is 73 + 151i across c and −252 + 159i along c."]}, "run_times": {"this_property": ["r²SCAN single point with independent-particle optics (4 atoms, 512 k-points, 64 bands, k·p interpolation between the k-points): 31 s on 4 vCPUs (AMD EPYC)."]}}